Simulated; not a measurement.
{"formula": "BaGd2ZnO5", "space_group": "Pnma", "property": "the electronic and static permittivities, Born charges and optical vibrations at Γ", "method": {"name": "the dielectric response, starting from the crystal as relaxed in PBE", "program": "our DFT code", "run_in": "PBE", "as_run": ["Our DFT code calculated the response to a field and the vibrations at Γ by perturbation theory in PBE, for the relaxed crystal, in its magnetic order."], "by_quantity": ["birefringence: PBE, of the electrons alone, at long wavelengths; in size", "refractive index: PBE, of the electrons alone, at long wavelengths"], "in_general": "Perturbation theory gives the electronic permittivity and, except in most magnets, the Born charges. Where it can't take the ground state's functional, another stands in. Harmonic vibrations give the ions' part. Against measurements, r²SCAN's electronic permittivity was typically 5% off (HSE06's 2%), at worst 31% high or 66% low, and the top frequency 3%. Across 120 crystals, r²SCAN's static permittivity was typically 4% off below 20, and 21% above. Our DFT code gives the electrons' response and force constants. A repeat uses VASP. Our own scripts take slopes where runs give only forces or Berry phases, impose symmetry and sum rules, find the modes, and apply Gonze and Lee's formulas."}, "notes": ["Our DFT code calculated the response to a field and the vibrations at Γ by perturbation theory in PBE, for the relaxed crystal, in its magnetic order."], "structure": {"cell": {"a": 12.551, "b": 5.805, "c": 7.218}, "sites": [["Ba", "4c", 0.1003, 0.25, 0.077], ["Gd", "4c", 0.2078, 0.25, 0.6173], ["Gd", "4c", 0.4255, 0.25, 0.898], ["Zn", "4c", 0.3504, 0.25, 0.3079], ["O", "4c", 0.4016, 0.25, 0.5696], ["O", "8d", 0.0658, 0.5037, 0.6655], ["O", "8d", 0.2243, 0.0028, 0.354]], "relaxed_in": "PBE", "starting_structure": "a measured one from the Crystallography Open Database"}, "values": {"electronic_permittivity": 4.81, "static_permittivity": 27.0, "refractive_index": 2.194, "birefringence": 0.032, "lowest_optical_vibration_at_Γ_in_cm⁻¹": 43, "highest_vibration_at_Γ_without_the_longitudinal_shift_in_cm⁻¹": 558, "highest_vibration_at_Γ_with_the_longitudinal_shift_in_cm⁻¹": 560}, "notes_on_the_results": {"notes": ["Electronic permittivity ε∞, with the ions held: 4.88 along a, 4.81 along b and 4.74 along c, with a mean of 4.81. Well below the gap and above the vibrations, the mean gives a refractive index of 2.194, and the birefringence is 0.032.", "Born charges in e, as means over directions, with their range over an element's sites: Ba +2.83, Gd +3.85 to +3.95, Zn +2.14, O −2.59 to −2.52.", "Static permittivity, with the ions free and the cell held: 24.9 along a, 31.5 along b and 24.7 along c, with a mean of 27.0. Of the 22.2 that the ions add to the mean, 2.61 comes from the vibration at 184 cm⁻¹ (kinetic energy 86% O and 10% Zn), 2.61 from that at 69 cm⁻¹ (62% O and 29% Ba) and 2.45 from that at 263 cm⁻¹ (76% O and 19% Zn). The lowest vibration that adds 0.1 or more is at 59 cm⁻¹ (72% Ba and 23% Gd), and adds 0.56. The polar vibrations' mean frequency, weighted by what each adds and taken over inverse squares, is 117 cm⁻¹.", "Optical vibrations at Γ, without the longitudinal shift, run from 43 to 558 cm⁻¹, and number 105. The lowest one's kinetic energy is 52% Gd, 23% O and 18% Ba, and the highest one's 99% O. With the field that a long polar wave brings, the highest frequency in any direction is 560 cm⁻¹."]}, "run_times": {"this_calculation": ["Our DFT code, PBE DFPT Γ-point phonons, permittivity and Born charges with their ground state (36 atoms, 36 k-points, 144-point k-mesh for the field's response in a reduced basis, spin-polarised): 1.8 h on 16 vCPUs (Intel Xeon)."]}}